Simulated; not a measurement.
{"formula": "Be3Mn4Si3O12S", "space_group": "P-43n", "property": "relaxed structure and ground state", "method": {"name": "BEEF-vdW", "program": "VASP 6.6.1", "in_general": "The crystal is relaxed with density functional theory in VASP, a plane-wave PAW code, using BEEF-vdW, a nonlocal van der Waals functional that was trained on molecules, solids and surfaces, with spin. DFT starts from a learned potential's guess (PET-MAD or PET-OMat) where that lies near the starting structure, and from the starting structure too where the guess goes far. A few collinear magnetic orders are tried wherever a moment survives, and the relaxation keeps the starting symmetry unless such an order lowers it. All this is at 0 K, for perfectly ordered crystals, without zero-point energy, spin–orbit coupling or a Hubbard U. VASP gives the energies, forces and stresses, and our own optimiser moves the atoms and the cell, with the stress corrected for the finite cutoff."}, "structure": {"cell": {"a": 8.351}, "sites": [["Be", "6c", 0.25, 0.5, 0], ["Mn", "8e", 0.168, 0.168, 0.168], ["Si", "6d", 0.25, 0, 0.5], ["O", "24i", 0.0851, 0.3602, 0.6409], ["S", "2a", 0, 0, 0]], "relaxed_in": "BEEF-vdW", "starting_structure": "a calculated one from the Materials Project", "before_relaxation": {"space_group": "P-43n", "cell": {"a": 8.387}, "sites": [["Be", "6c", 0.25, 0.5, 0], ["Mn", "8e", 0.1713, 0.1713, 0.1713], ["Si", "6d", 0.25, 0, 0.5], ["O", "24i", 0.0818, 0.3583, 0.6416], ["S", "2a", 0, 0, 0]]}}, "values": {"volume_Å3_per_atom": 12.66, "density_g_per_cm3": 3.17, "formation_energy_eV_per_atom": -2.334, "band_gap_eV": 2.88, "least_direct_gap_eV": 2.91, "magnetic_order": "antiferromagnetic", "net_spin_moment_μB_per_formula_unit": 0.0, "largest_atomic_spin_moment_μB": 4.02}, "notes_on_the_results": {"notes": ["Relaxed Be₃Mn₄Si₃O₁₂S: space group P-43n, 46 atoms in the primitive cell, 12.66 Å³ per atom, 3.17 g/cm³", "Neighbours: Be has 4 O at 1.65 Å [BeO₄ tetrahedron]. Mn has 3 O at 2.09 Å and 1 S at 2.43 Å [MnO₃S tetrahedron, angles 102 to 116°]. Si has 4 O at 1.64 Å [SiO₄ tetrahedron]. O has 1 Si at 1.64 Å, 1 Be at 1.65 Å and 1 Mn at 2.09 Å. S has 4 Mn at 2.43 Å. The shortest Be–Si distance is 2.95 Å, Be–Mn 3.18 Å, Mn–Si 3.18 Å and Mn–Mn 3.97 Å.", "Formation energy: −2.334 eV per atom, from hcp Be (space group P6_3/mmc), α-Mn (space group I-43m, taken as ferrimagnetic, unlike the real metal), Si (space group Fd-3m), O₂ molecules and orthorhombic S₈ (space group Fddd).", "Magnetism: antiferromagnetic, with no net moment. Spins are opposed in 2/3 of the Mn–Mn pairs at 3.97 Å and in 2/3 at 4.60 Å. The spins form alternating (100) layers, 1.4 to 2.8 Å apart. The moments within atomic spheres, whose radii are about 0.4 of each atom's shortest bond and so grow with it, are Mn ±4.02, O ±0.04 μB. A doubled cell would be over our limit of 80 atoms, so spins that are one cell apart were parallel in every start.", "This is the lowest state found from four collinear starts. On the structure relaxed from parallel spins, rougher runs with fewer k-points give the states these energies in meV per Mn, by the share of Mn–Mn pairs that are opposed: this order (2/3 at 4.02 Å and 2/3 at 4.60 Å), −40; 2/3 at 4.02 Å and 1/3 at 4.60 Å, −39; none at 4.02 Å and all at 4.60 Å, −3.6; parallel, 0. With each relaxed and with the full k-points, this state lies 43 meV per Mn below parallel spins.", "Band gap (BEEF-vdW): 2.88 eV, indirect, from M to Γ. The least direct gap is 2.91 eV, at Γ."]}, "run_times": {"this_calculation": ["The learned potential PET-OMat, first guess at the structure, which DFT may not use (46 atoms): 10 s on 4 vCPUs (Intel Xeon).", "VASP, BEEF-vdW single point, 7 runs (46 atoms, spin-polarised): from 2.1 min (3×3×3 k-mesh, light settings) to 7.7 min (36 k-points) on 32 vCPUs, summing to 36 min.", "The learned potential PET-OMat, finite-difference Hessian to precondition DFT's relaxation, 2 runs (46 atoms): 11 to 13 s each on 4 vCPUs (Intel Xeon).", "VASP, BEEF-vdW relaxation, 2 runs (46 atoms, 3×3×3 k-mesh, spin-polarised): 11 min (3 steps) and 16 min (4 steps) on 32 vCPUs (AMD EPYC).", "VASP, BEEF-vdW single point with band energies (46 atoms, 36 k-points, bands at 112 k-points, spin-polarised): 76 min on 32 vCPUs (Intel Xeon).", "Together these used 74 vCPU-hours."]}}